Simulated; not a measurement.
{"formula": "BaSm2S4", "space_group": "Pnma", "property": "surface energy and band edges", "of": {"face": "(0 0 1)", "termination": "S, with S at 0.67 Å and Ba at 0.86 Å beneath it as cut"}, "method": {"name": "r²SCAN+rVV10 on a slab, with HSE06 for the band edges that are marked so", "program": "our DFT code", "known_error": "In our tests on ten faces, ionisation energies were on average 0.4 eV off in HSE06 and 0.8 in r²SCAN, and up to 1.1 and 1.7 too low (MgO), and seven faces' affinities 0.3 and 0.4 eV off on average, and up to 0.9 and 1.2; the surface energy is untested."}, "notes": ["The cut breaks 11.9 Ba–S (3.25 to 3.42 Å) and 4.0 Sm–S (2.82 Å) bonds per nm², for the two new faces together.", "The band edges leave out the 4f levels of Sm, which may really lie in the gap and set the ionisation energy or the affinity.", "The slab is bare and stoichiometric. A learned potential (PET-OMat) chose its cut and starting positions, from which r²SCAN+rVV10 relaxed it, with its middle held. A reconstruction may have been missed.", "The remaining notes are on the crystal's structure and ground state.", "Sm is calculated as trivalent, with its 4f electrons held in the core, so their moment and levels are left out. Its PAW file is pslibrary's, regenerated with an added f projector that was set by agreement with VASP.", "Sm's empty 4f level may really lie below the conduction band, and narrow the gap.", "The gap in r²SCAN+rVV10 is usually too narrow, unless a real 4f level lies inside it."], "structure": {"cell": {"a": 12.246, "b": 4.12, "c": 14.716}, "sites": [["Ba", "4c", 0.2463, 0.25, 0.1596], ["Sm", "4c", 0.0766, 0.25, 0.3932], ["Sm", "4c", 0.0757, 0.25, 0.8961], ["S", "4c", 0.0778, 0.25, 0.5803], ["S", "4c", 0.2886, 0.25, 0.8278], ["S", "4c", 0.369, 0.25, 0.5211], ["S", "4c", 0.4835, 0.25, 0.2822]], "relaxed_in": "r²SCAN+rVV10", "starting_structure": "a measured one from the Crystallography Open Database", "slab": {"atoms": 56, "thickness_A": 29.4, "surface_cell": {"a": 4.12, "b": 12.25, "gamma": 90.0}}}, "values": {"surface_energy_J_per_m2": 0.76, "ionisation_energy_eV": 6.02, "electron_affinity_eV": 4.02, "ionisation_energy_hse06_eV": 6.37, "electron_affinity_hse06_eV": 3.81, "gap_at_face_eV": 2.01, "tensile_surface_stress_averaged_over_directions_N_per_m": 0.8, "outer_atoms_move_out_from_slab_middle_A": {"S": -0.12}}, "ground_state": {"method": "r²SCAN+rVV10", "program": "our DFT code", "energy_above_hull_meV_per_atom": 0, "magnetic_order_without_4f_moments": "none"}, "run_times": {"this_property": ["The learned potential PET-OMat, first guess at the structure, which DFT may not use (28 atoms): 10 s on 4 vCPUs (Intel Xeon).", "The learned potential PET-OMat, screening and relaxations of candidate slabs, 4 runs: from 79 s (at most 128 atoms, 1 face) to 4.5 min (at most 128 atoms, 13 faces) on 16 vCPUs (Intel Xeon), summing to 9.6 min.", "Our DFT code, r²SCAN+rVV10 relaxation in a fixed cell, 3 runs (8 k-points, cell with vacuum): from 1.7 min (28 atoms, 7 steps) to 3.1 min (56 atoms, 7 steps) on 4 vCPUs, summing to 6.5 min.", "Our DFT code, r²SCAN+rVV10 relaxation in a fixed cell, 3 runs (cell with vacuum): from 41 s (56 atoms, 4 k-points, 5 steps) to 1.8 min (84 atoms, 4 k-points, 9 steps) on 16 vCPUs (AMD EPYC), summing to 3.4 min.", "Our DFT code, r²SCAN+rVV10 single point, 9 runs: from 20 s (28 atoms, 30 k-points) to 2.9 min (28 atoms, 10 k-points, cell with vacuum) on 4 vCPUs, summing to 10 min.", "Our DFT code, r²SCAN+rVV10 single point (84 atoms, 10 k-points, cell with vacuum): 6 s on one H100 GPU.", "Our DFT code, r²SCAN+rVV10 single point, 2 runs (10 k-points, cell with vacuum): 56 s (56 atoms) and 3.5 min (84 atoms) on 16 vCPUs (Intel Xeon).", "Our DFT code, r²SCAN+rVV10 single point with band energies, 3 runs (10 k-points, cell with vacuum): from 2.0 min (56 atoms, bands at 21 k-points) to 6.0 min (84 atoms, bands at 15 k-points) on 16 vCPUs (Intel Xeon), summing to 10 min.", "Our DFT code, r²SCAN+rVV10 single point with band energies (28 atoms, 12 k-points, bands at 1 k-point): 26 s on 4 vCPUs (Intel Xeon Platinum 8488C).", "Our DFT code, HSE06 single point (28 atoms, 12 k-points): 2.5 min on 32 vCPUs (Intel Xeon).", "Our DFT code, HSE06 single point, 2 runs (28 atoms, 3 k-points, cell with vacuum): 2.8 to 5.7 min each on 16 vCPUs (Intel Xeon).", "Together these used 12 vCPU-hours and 6 s of an H100.", "These runs were for 3 cuts of its faces together."]}}